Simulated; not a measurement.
{"material": "amorphous Zr₁O₁.₂₂N₀.₅₂ on 4H-SiC", "family": "amorphous insulators on GaN and silicon carbide", "design": {"channel": "4H-SiC", "host": "Zr", "guest": "Zr", "share": 0.3, "nitrogen": 0.3}, "what": "one periodic stack of amorphous Zr₁O₁.₂₂N₀.₅₂ and 4H-SiC(0001), with two interfaces", "formula": "Zr36C120H24N22O51Si120", "method": "Quenched from the melt with the learned potential PET-MAD, and partly relaxed in r²SCAN with the channel's inner planes held. The barriers use this stack's line-up, HSE06 edges for the channel, and dielectric-dependent PBE0 edges for the vibrating glass. The channel is two mirrored halves, whose backs are capped with hydrogen and face each other across a gap.", "check_against_measurements": {"summary": "Barriers for holes were compared with 18 photoemission values from three groups, mostly of simple oxides on GaN. A change of insulator within one group's values was 0.63 eV off, against 1.03 eV for predicting no change, but among the metal oxides alone it was hardly better than predicting no change. Barriers for electrons failed the same check (1.6 eV off, no better than no change), and oxynitrides, the interface's own dipole and the other properties are unchecked.", "properties": {"barrier for holes": {"bar": "missed, with an error in a change of 0.63 eV, where 0.5 was allowed and predicting no change gives 1.03", "least_change_taken_as_resolved": "0.65 eV"}}, "failed": {"barrier for electrons": "an error in a change of 1.63 eV, against a bar of 0.50 and 1.60 for predicting no change"}}, "known_limit": "Against 12 measured cases on GaN and SiC, ten of this method's conduction edges were within about 0.8 eV, as often high as low. MgO's was about 3 eV too low, and that of an oxide of Al and Ti 1.5 eV too high. So a change in the barrier for electrons between insulators was no better than predicting none.", "caveats": ["By our own rule, a cell is partly crystallised if its cations' strongest Bragg peak is over half a perfect crystal's. Glassy ones have 0.15 to 0.4 of it, and some lie between.", "The hybrid's gaps of these glasses can miss those of real films by about 2 eV either way. Silica's is 9.9 eV against a measured 8.9 (Afanas'ev and Stesmans, 2000), and MgO's barriers on GaN are 2.3 eV for holes and 0.1 for electrons, against a measured 1.2 and 2.8 (Supardan and colleagues, 2019)."], "quench_ps": 13.8, "partly_crystallised": false, "strongest_bragg_peak_of_the_cations": 0.406, "barriers_ev": {"electrons": -0.374, "holes": 1.177}, "r2scan_gap_at_one_k_point_ev": 2.088, "largest_force_left_ev_angstrom": 0.035, "structure_from_learned_potential": {"lattice_angstrom": [[9.228, 5.328, 0.0], [-9.228, 5.328, 0.0], [0.0, 0.0, 44.207]], "sites_fractional": [["Si", 0.0067, 0.5137, 0.6215], ["Si", 0.1756, 0.8411, 0.6209], ["Si", 0.0021, 0.0043, 0.6202], ["Si", 0.1698, 0.3406, 0.6198], ["Si", 0.3374, 0.6695, 0.6188], ["Si", 0.3379, 0.1719, 0.6194], ["Si", 0.502, 0.5053, 0.6191], ["Si", 0.671, 0.8402, 0.6204], ["Si", 0.5054, 0.0053, 0.6209], ["Si", 0.6725, 0.342, 0.62], ["Si", 0.8351, 0.6727, 0.6198], ["Si", 0.8408, 0.1779, 0.6219], ["C", 0.1723, 0.6738, 0.6056], ["C", 0.3395, 0.0059, 0.6058], ["C", 0.1693, 0.1713, 0.6059], ["C", 0.3361, 0.5033, 0.6051], ["C", 0.5042, 0.8385, 0.6059], ["C", 0.5048, 0.3389, 0.6058], ["C", 0.6696, 0.6728, 0.6058], ["C", 0.837, 0.0076, 0.6065], ["C", 0.6713, 0.1734, 0.6069], ["C", 0.8366, 0.5068, 0.6061], ["C", 0.0042, 0.8376, 0.6067], ["C", 0.0041, 0.343, 0.6066], ["Si", 0.1673, 0.6677, 0.5631], ["Si", 0.3343, 0.0006, 0.5631], ["Si", 0.1667, 0.1672, 0.5632], ["Si", 0.3334, 0.5002, 0.5627], ["Si", 0.5007, 0.8345, 0.5631], ["Si", 0.5009, 0.334, 0.5629], ["Si", 0.6672, 0.6679, 0.563], ["Si", 0.834, 0.0016, 0.5634], ["Si", 0.6674, 0.1678, 0.5635], ["Si", 0.8338, 0.5009, 0.5631], ["Si", 0.0008, 0.8339, 0.5634], ["Si", 0.0004, 0.3349, 0.5636], ["C", 0.1667, 0.5, 0.5488], ["C", 0.3333, 0.8333, 0.5488], ["C", 0.1667, 1.0, 0.5488], ["C", 0.3333, 0.3333, 0.5488], ["C", 0.5, 0.6667, 0.5488], ["C", 0.5, 0.1667, 0.5488], ["C", 0.6667, 0.5, 0.5488], ["C", 0.8333, 0.8333, 0.5488], ["C", 0.6667, 1.0, 0.5488], ["C", 0.8333, 0.3333, 0.5488], ["C", 0.0, 0.6667, 0.5488], ["C", 0.0, 0.1667, 0.5488], ["Si", 0.1667, 0.5, 0.506], ["Si", 0.3333, 0.8333, 0.506], ["Si", 0.1667, 1.0, 0.506], ["Si", 0.3333, 0.3333, 0.506], ["Si", 0.5, 0.6667, 0.506], ["Si", 0.5, 0.1667, 0.506], ["Si", 0.6667, 0.5, 0.506], ["Si", 0.8333, 0.8333, 0.506], ["Si", 0.6667, 1.0, 0.506], ["Si", 0.8333, 0.3333, 0.506], ["Si", 0.0, 0.6667, 0.506], ["Si", 0.0, 0.1667, 0.506], ["C", 0.1667, 0.6667, 0.4917], ["C", 0.3333, 0.0, 0.4917], ["C", 0.1667, 0.1667, 0.4917], ["C", 0.3333, 0.5, 0.4917], ["C", 0.5, 0.8333, 0.4917], ["C", 0.5, 0.3333, 0.4917], ["C", 0.6667, 0.6667, 0.4917], ["C", 0.8333, 0.0, 0.4917], ["C", 0.6667, 0.1667, 0.4917], ["C", 0.8333, 0.5, 0.4917], ["C", 0.0, 0.8333, 0.4917], ["C", 0.0, 0.3333, 0.4917], ["Si", 0.1667, 0.6667, 0.449], ["Si", 0.3333, 0.0, 0.449], ["Si", 0.1667, 0.1667, 0.449], ["Si", 0.3333, 0.5, 0.449], ["Si", 0.5, 0.8333, 0.449], ["Si", 0.5, 0.3333, 0.449], ["Si", 0.6667, 0.6667, 0.449], ["Si", 0.8333, 0.0, 0.449], ["Si", 0.6667, 0.1667, 0.449], ["Si", 0.8333, 0.5, 0.449], ["Si", 0.0, 0.8333, 0.449], ["Si", 0.0, 0.3333, 0.449], ["C", 1.0, 0.5, 0.4349], ["C", 0.1667, 0.8333, 0.4349], ["C", 0.0, 0.0, 0.4349], ["C", 0.1667, 0.3333, 0.4349], ["C", 0.3333, 0.6667, 0.4349], ["C", 0.3333, 0.1667, 0.4349], ["C", 0.5, 0.5, 0.4349], ["C", 0.6667, 0.8333, 0.4349], ["C", 0.5, 1.0, 0.4349], ["C", 0.6667, 0.3333, 0.4349], ["C", 0.8333, 0.6667, 0.4349], ["C", 0.8333, 0.1667, 0.4349], ["Si", 1.0, 0.5, 0.3921], ["Si", 0.1667, 0.8333, 0.3921], ["Si", 0.0, 0.0, 0.3921], ["Si", 0.1667, 0.3333, 0.3921], ["Si", 0.3333, 0.6667, 0.3921], ["Si", 0.3333, 0.1667, 0.3921], ["Si", 0.5, 0.5, 0.3921], ["Si", 0.6667, 0.8333, 0.3921], ["Si", 0.5, 1.0, 0.3921], ["Si", 0.6667, 0.3333, 0.3921], ["Si", 0.8333, 0.6667, 0.3921], ["Si", 0.8333, 0.1667, 0.3921], ["C", 0.1667, 0.6667, 0.3778], ["C", 0.3333, 0.0, 0.3778], ["C", 0.1667, 0.1667, 0.3778], ["C", 0.3333, 0.5, 0.3778], ["C", 0.5, 0.8333, 0.3778], ["C", 0.5, 0.3333, 0.3778], ["C", 0.6667, 0.6667, 0.3778], ["C", 0.8333, 0.0, 0.3778], ["C", 0.6667, 0.1667, 0.3778], ["C", 0.8333, 0.5, 0.3778], ["C", 0.0, 0.8333, 0.3778], ["C", 0.0, 0.3333, 0.3778], ["H", 0.1667, 0.6667, 0.3536], ["H", 0.3333, 0.0, 0.3536], ["H", 0.1667, 0.1667, 0.3536], ["H", 0.3333, 0.5, 0.3536], ["H", 0.5, 0.8333, 0.3536], ["H", 0.5, 0.3333, 0.3536], ["H", 0.6667, 0.6667, 0.3536], ["H", 0.8333, 0.0, 0.3536], ["H", 0.6667, 0.1667, 0.3536], ["H", 0.8333, 0.5, 0.3536], ["H", 0.0, 0.8333, 0.3536], ["H", 0.0, 0.3333, 0.3536], ["Si", 0.9967, 0.4931, 0.0017], ["Si", 0.163, 0.8272, 0.9986], ["Si", 0.994, 0.9982, 0.9978], ["Si", 0.1662, 0.3328, 0.0008], ["Si", 0.3295, 0.663, 0.9998], ["Si", 0.3257, 0.1578, 0.9995], ["Si", 0.4983, 0.4991, 0.9999], ["Si", 0.6645, 0.8307, 0.9993], ["Si", 0.4963, 0.9944, 0.9995], ["Si", 0.6664, 0.3249, 0.0018], ["Si", 0.8268, 0.6616, 0.0007], ["Si", 0.8317, 0.1632, 0.0007], ["C", 0.1641, 0.6632, 0.0142], ["C", 0.3295, 0.9938, 0.0136], ["C", 0.1627, 0.1634, 0.0136], ["C", 0.3321, 0.4988, 0.0143], ["C", 0.497, 0.8292, 0.0134], ["C", 0.4971, 0.3287, 0.0131], ["C", 0.6636, 0.6646, 0.0144], ["C", 0.8299, 0.9957, 0.0141], ["C", 0.6628, 0.1588, 0.0151], ["C", 0.8303, 0.4964, 0.0147], ["C", 0.997, 0.8309, 0.0127], ["C", 0.999, 0.3294, 0.0152], ["Si", 0.1666, 0.6666, 0.0569], ["Si", 0.3326, 0.9988, 0.0566], ["Si", 0.1656, 0.1658, 0.0566], ["Si", 0.3332, 0.5, 0.057], ["Si", 0.4997, 0.8328, 0.0567], ["Si", 0.4992, 0.3325, 0.0565], ["Si", 0.6662, 0.6666, 0.057], ["Si", 0.8329, 0.999, 0.0567], ["Si", 0.6656, 0.1648, 0.0573], ["Si", 0.8329, 0.4997, 0.0573], ["Si", 0.9997, 0.8334, 0.0563], ["Si", 0.0001, 0.3326, 0.0574], ["C", 0.1667, 0.5, 0.0711], ["C", 0.3333, 0.8333, 0.0711], ["C", 0.1667, 1.0, 0.0711], ["C", 0.3333, 0.3333, 0.0711], ["C", 0.5, 0.6667, 0.0711], ["C", 0.5, 0.1667, 0.0711], ["C", 0.6667, 0.5, 0.0711], ["C", 0.8333, 0.8333, 0.0711], ["C", 0.6667, 1.0, 0.0711], ["C", 0.8333, 0.3333, 0.0711], ["C", 0.0, 0.6667, 0.0711], ["C", 0.0, 0.1667, 0.0711], ["Si", 0.1667, 0.5, 0.1139], ["Si", 0.3333, 0.8333, 0.1139], ["Si", 0.1667, 1.0, 0.1139], ["Si", 0.3333, 0.3333, 0.1139], ["Si", 0.5, 0.6667, 0.1139], ["Si", 0.5, 0.1667, 0.1139], ["Si", 0.6667, 0.5, 0.1139], ["Si", 0.8333, 0.8333, 0.1139], ["Si", 0.6667, 1.0, 0.1139], ["Si", 0.8333, 0.3333, 0.1139], ["Si", 0.0, 0.6667, 0.1139], ["Si", 0.0, 0.1667, 0.1139], ["C", 0.1667, 0.6667, 0.1282], ["C", 0.3333, 0.0, 0.1282], ["C", 0.1667, 0.1667, 0.1282], ["C", 0.3333, 0.5, 0.1282], ["C", 0.5, 0.8333, 0.1282], ["C", 0.5, 0.3333, 0.1282], ["C", 0.6667, 0.6667, 0.1282], ["C", 0.8333, 0.0, 0.1282], ["C", 0.6667, 0.1667, 0.1282], ["C", 0.8333, 0.5, 0.1282], ["C", 0.0, 0.8333, 0.1282], ["C", 0.0, 0.3333, 0.1282], ["Si", 0.1667, 0.6667, 0.1709], ["Si", 0.3333, 0.0, 0.1709], ["Si", 0.1667, 0.1667, 0.1709], ["Si", 0.3333, 0.5, 0.1709], ["Si", 0.5, 0.8333, 0.1709], ["Si", 0.5, 0.3333, 0.1709], ["Si", 0.6667, 0.6667, 0.1709], ["Si", 0.8333, 0.0, 0.1709], ["Si", 0.6667, 0.1667, 0.1709], ["Si", 0.8333, 0.5, 0.1709], ["Si", 0.0, 0.8333, 0.1709], ["Si", 0.0, 0.3333, 0.1709], ["C", 1.0, 0.5, 0.185], ["C", 0.1667, 0.8333, 0.185], ["C", 0.0, 0.0, 0.185], ["C", 0.1667, 0.3333, 0.185], ["C", 0.3333, 0.6667, 0.185], ["C", 0.3333, 0.1667, 0.185], ["C", 0.5, 0.5, 0.185], ["C", 0.6667, 0.8333, 0.185], ["C", 0.5, 1.0, 0.185], ["C", 0.6667, 0.3333, 0.185], ["C", 0.8333, 0.6667, 0.185], ["C", 0.8333, 0.1667, 0.185], ["Si", 1.0, 0.5, 0.2278], ["Si", 0.1667, 0.8333, 0.2278], ["Si", 0.0, 0.0, 0.2278], ["Si", 0.1667, 0.3333, 0.2278], ["Si", 0.3333, 0.6667, 0.2278], ["Si", 0.3333, 0.1667, 0.2278], ["Si", 0.5, 0.5, 0.2278], ["Si", 0.6667, 0.8333, 0.2278], ["Si", 0.5, 1.0, 0.2278], ["Si", 0.6667, 0.3333, 0.2278], ["Si", 0.8333, 0.6667, 0.2278], ["Si", 0.8333, 0.1667, 0.2278], ["C", 0.1667, 0.6667, 0.2421], ["C", 0.3333, 0.0, 0.2421], ["C", 0.1667, 0.1667, 0.2421], ["C", 0.3333, 0.5, 0.2421], ["C", 0.5, 0.8333, 0.2421], ["C", 0.5, 0.3333, 0.2421], ["C", 0.6667, 0.6667, 0.2421], ["C", 0.8333, 0.0, 0.2421], ["C", 0.6667, 0.1667, 0.2421], ["C", 0.8333, 0.5, 0.2421], ["C", 0.0, 0.8333, 0.2421], ["C", 0.0, 0.3333, 0.2421], ["H", 0.1667, 0.6667, 0.2663], ["H", 0.3333, 0.0, 0.2663], ["H", 0.1667, 0.1667, 0.2663], ["H", 0.3333, 0.5, 0.2663], ["H", 0.5, 0.8333, 0.2663], ["H", 0.5, 0.3333, 0.2663], ["H", 0.6667, 0.6667, 0.2663], ["H", 0.8333, 0.0, 0.2663], ["H", 0.6667, 0.1667, 0.2663], ["H", 0.8333, 0.5, 0.2663], ["H", 0.0, 0.8333, 0.2663], ["H", 0.0, 0.3333, 0.2663], ["O", 0.9905, 0.489, 0.9649], ["Zr", 0.3442, 0.8082, 0.6829], ["O", 0.8165, 0.6538, 0.9629], ["N", 0.899, 0.8513, 0.847], ["O", 0.2957, 0.8144, 0.7733], ["O", 0.3069, 0.3083, 0.7897], ["O", 0.3251, 0.6597, 0.962], ["Zr", 0.8764, 0.492, 0.8198], ["Zr", 0.6903, 0.6809, 0.8523], ["O", 0.6763, 0.3521, 0.6593], ["Zr", 0.5295, 0.8711, 0.8656], ["Zr", 0.65, 0.8172, 0.7469], ["Zr", 0.1627, 0.5241, 0.8723], ["O", 0.3337, 0.1653, 0.841], ["O", 0.9484, 0.7943, 0.9142], ["N", 0.4527, 0.9465, 0.8259], ["O", 0.123, 0.9842, 0.7815], ["O", 0.1915, 0.533, 0.7889], ["O", 0.8277, 0.5341, 0.711], ["O", 0.8278, 0.6734, 0.658], ["O", 0.6353, 0.2758, 0.9108], ["Zr", 0.7, 0.008, 0.6854], ["O", 0.0044, 0.8747, 0.716], ["Zr", 0.4594, 0.9804, 0.7504], ["N", 0.4957, 0.4996, 0.9608], ["O", 0.7054, 0.8453, 0.888], ["N", 0.7443, 0.5876, 0.8086], ["Zr", 0.9857, 0.6361, 0.9391], ["Zr", 0.0161, 0.7357, 0.686], ["O", 0.5167, 0.963, 0.905], ["Zr", 0.6493, 0.5441, 0.6875], ["N", 0.0795, 0.0947, 0.8976], ["O", 0.6566, 0.3061, 0.8372], ["N", 0.8356, 0.1679, 0.9626], ["N", 0.781, 0.3365, 0.7819], ["O", 0.9858, 0.4088, 0.7294], ["N", 0.1104, 0.7926, 0.8287], ["Zr", 0.0012, 0.1891, 0.9341], ["Zr", 0.7629, 0.5031, 0.7566], ["Zr", 0.1426, 0.3267, 0.8062], ["Zr", 0.0472, 0.7779, 0.8723], ["N", 0.19, 0.8456, 0.6598], ["N", 0.841, 0.1922, 0.6611], ["O", 0.008, 0.4289, 0.8404], ["N", 0.1891, 0.1959, 0.725], ["N", 0.9914, 0.0081, 0.9586], ["O", 0.3873, 0.6722, 0.9055], ["O", 0.6573, 0.6674, 0.7213], ["Zr", 0.8749, 0.3742, 0.6859], ["O", 0.6911, 0.1907, 0.715], ["O", 0.238, 0.9191, 0.899], ["Zr", 0.2838, 0.9944, 0.8129], ["O", 0.6669, 0.3063, 0.9648], ["O", 0.1595, 0.3776, 0.9042], ["O", 0.497, 0.713, 0.7761], ["Zr", 0.3705, 0.7227, 0.8074], ["O", 0.6663, 0.5909, 0.8996], ["Zr", 0.9394, 0.7999, 0.8022], ["Zr", 0.7506, 0.7609, 0.9289], ["O", 0.6765, 0.8502, 0.6576], ["O", 0.8388, 0.5607, 0.8646], ["O", 0.9891, 0.1979, 0.7748], ["O", 0.3435, 0.6665, 0.6559], ["Zr", 0.6408, 0.1251, 0.8131], ["N", 0.0015, 0.535, 0.6598], ["O", 0.3134, 0.7074, 0.8531], ["Zr", 0.3778, 0.2437, 0.7466], ["O", 0.8276, 0.0264, 0.7251], ["N", 0.3183, 0.1458, 0.9605], ["N", 0.5117, 0.0053, 0.6609], ["N", 0.3437, 0.1775, 0.6585], ["O", 0.494, 0.9854, 0.9616], ["Zr", 0.6754, 0.1301, 0.9332], ["O", 0.835, 0.1362, 0.9038], ["O", 0.0057, 0.008, 0.6576], ["N", 0.1601, 0.8142, 0.9588], ["Zr", 0.4964, 0.3181, 0.9436], ["N", 0.4099, 0.3445, 0.9043], ["Zr", 0.5001, 0.1763, 0.6835], ["O", 0.6554, 0.0309, 0.7723], ["Zr", 0.8985, 0.0343, 0.8671], ["O", 0.1715, 0.7179, 0.7143], ["O", 0.5088, 0.5117, 0.656], ["O", 0.0516, 0.1702, 0.8385], ["Zr", 0.5141, 0.3582, 0.8088], ["O", 0.5541, 0.7389, 0.8348], ["Zr", 0.0138, 0.018, 0.745], ["Zr", 0.151, 1.0, 0.9316], ["O", 0.7235, 0.0506, 0.8458], ["O", 0.3771, 0.0661, 0.7211], ["Zr", 0.838, 0.2179, 0.7513], ["O", 0.6656, 0.8236, 0.962], ["N", 0.5152, 0.873, 0.7178], ["O", 0.8332, 0.865, 0.7719], ["O", 0.523, 0.3518, 0.711], ["Zr", 0.1165, 0.6074, 0.7537], ["Zr", 0.1706, 0.1769, 0.6783], ["Zr", 0.3396, 0.5003, 0.9329], ["O", 0.1712, 0.3464, 0.963], ["Zr", 0.2527, 0.26, 0.8711], ["O", 0.1731, 0.3396, 0.6571], ["Zr", 0.6256, 0.3974, 0.8784], ["Zr", 0.3272, 0.8141, 0.927], ["N", 0.4548, 0.1451, 0.7825], ["O", 0.5196, 0.4567, 0.8481], ["N", 0.0982, 0.637, 0.902], ["O", 0.2621, 0.4285, 0.8456], ["O", 0.552, 0.4326, 0.7658], ["N", 0.9677, 0.6336, 0.7752]]}, "structure_after_r2scan": {"lattice_angstrom": [[9.228, 5.328, 0.0], [-9.228, 5.328, 0.0], [0.0, 0.0, 44.207]], "sites_fractional": [["Si", 0.0051, 0.5112, 0.6211], ["Si", 0.1738, 0.8386, 0.6206], ["Si", 0.0008, 0.0024, 0.6198], ["Si", 0.1686, 0.3384, 0.6197], ["Si", 0.3361, 0.6679, 0.6185], ["Si", 0.3366, 0.1703, 0.6195], ["Si", 0.5012, 0.5041, 0.619], ["Si", 0.6699, 0.8389, 0.62], ["Si", 0.5037, 0.0034, 0.6208], ["Si", 0.6709, 0.3401, 0.6198], ["Si", 0.8337, 0.6709, 0.6196], ["Si", 0.8393, 0.1759, 0.6215], ["C", 0.1712, 0.6718, 0.6053], ["C", 0.338, 0.0044, 0.6057], ["C", 0.1684, 0.1698, 0.6057], ["C", 0.335, 0.5018, 0.6051], ["C", 0.5029, 0.837, 0.6057], ["C", 0.5036, 0.3377, 0.6057], ["C", 0.6686, 0.6716, 0.6057], ["C", 0.8362, 0.0061, 0.6062], ["C", 0.6698, 0.1718, 0.6067], ["C", 0.8352, 0.5051, 0.6059], ["C", 0.0028, 0.8358, 0.6065], ["C", 0.0035, 0.3412, 0.6064], ["Si", 0.1671, 0.6673, 0.563], ["Si", 0.3341, 0.0003, 0.5631], ["Si", 0.1667, 0.167, 0.5631], ["Si", 0.3332, 0.4999, 0.5627], ["Si", 0.5005, 0.8343, 0.5631], ["Si", 0.5007, 0.3338, 0.5629], ["Si", 0.6671, 0.6677, 0.5629], ["Si", 0.8338, 0.0014, 0.5633], ["Si", 0.667, 0.1674, 0.5635], ["Si", 0.8335, 0.5006, 0.5631], ["Si", 0.0005, 0.8335, 0.5633], ["Si", 0.0004, 0.3347, 0.5635], ["C", 0.1667, 0.5, 0.5488], ["C", 0.3333, 0.8333, 0.5488], ["C", 0.1667, 1.0, 0.5488], ["C", 0.3333, 0.3333, 0.5488], ["C", 0.5, 0.6667, 0.5488], ["C", 0.5, 0.1667, 0.5488], ["C", 0.6667, 0.5, 0.5488], ["C", 0.8333, 0.8333, 0.5488], ["C", 0.6667, 1.0, 0.5488], ["C", 0.8333, 0.3333, 0.5488], ["C", 0.0, 0.6667, 0.5488], ["C", 0.0, 0.1667, 0.5488], ["Si", 0.1667, 0.5, 0.506], ["Si", 0.3333, 0.8333, 0.506], ["Si", 0.1667, 1.0, 0.506], ["Si", 0.3333, 0.3333, 0.506], ["Si", 0.5, 0.6667, 0.506], ["Si", 0.5, 0.1667, 0.506], ["Si", 0.6667, 0.5, 0.506], ["Si", 0.8333, 0.8333, 0.506], ["Si", 0.6667, 1.0, 0.506], ["Si", 0.8333, 0.3333, 0.506], ["Si", 0.0, 0.6667, 0.506], ["Si", 0.0, 0.1667, 0.506], ["C", 0.1667, 0.6667, 0.4917], ["C", 0.3333, 0.0, 0.4917], ["C", 0.1667, 0.1667, 0.4917], ["C", 0.3333, 0.5, 0.4917], ["C", 0.5, 0.8333, 0.4917], ["C", 0.5, 0.3333, 0.4917], ["C", 0.6667, 0.6667, 0.4917], ["C", 0.8333, 0.0, 0.4917], ["C", 0.6667, 0.1667, 0.4917], ["C", 0.8333, 0.5, 0.4917], ["C", 0.0, 0.8333, 0.4917], ["C", 0.0, 0.3333, 0.4917], ["Si", 0.1667, 0.6667, 0.449], ["Si", 0.3333, 0.0, 0.449], ["Si", 0.1667, 0.1667, 0.449], ["Si", 0.3333, 0.5, 0.449], ["Si", 0.5, 0.8333, 0.449], ["Si", 0.5, 0.3333, 0.449], ["Si", 0.6667, 0.6667, 0.449], ["Si", 0.8333, 0.0, 0.449], ["Si", 0.6667, 0.1667, 0.449], ["Si", 0.8333, 0.5, 0.449], ["Si", 0.0, 0.8333, 0.449], ["Si", 0.0, 0.3333, 0.449], ["C", 1.0, 0.5, 0.4349], ["C", 0.1667, 0.8333, 0.4349], ["C", 0.0, 0.0, 0.4349], ["C", 0.1667, 0.3333, 0.4349], ["C", 0.3333, 0.6667, 0.4349], ["C", 0.3333, 0.1667, 0.4349], ["C", 0.5, 0.5, 0.4349], ["C", 0.6667, 0.8333, 0.4349], ["C", 0.5, 1.0, 0.4349], ["C", 0.6667, 0.3333, 0.4349], ["C", 0.8333, 0.6667, 0.4349], ["C", 0.8333, 0.1667, 0.4349], ["Si", 1.0, 0.5, 0.3921], ["Si", 0.1667, 0.8333, 0.3921], ["Si", 0.0, 0.0, 0.3921], ["Si", 0.1667, 0.3333, 0.3921], ["Si", 0.3333, 0.6667, 0.3921], ["Si", 0.3333, 0.1667, 0.3921], ["Si", 0.5, 0.5, 0.3921], ["Si", 0.6667, 0.8333, 0.3921], ["Si", 0.5, 1.0, 0.3921], ["Si", 0.6667, 0.3333, 0.3921], ["Si", 0.8333, 0.6667, 0.3921], ["Si", 0.8333, 0.1667, 0.3921], ["C", 0.1667, 0.6667, 0.3778], ["C", 0.3333, 0.0, 0.3778], ["C", 0.1667, 0.1667, 0.3778], ["C", 0.3333, 0.5, 0.3778], ["C", 0.5, 0.8333, 0.3778], ["C", 0.5, 0.3333, 0.3778], ["C", 0.6667, 0.6667, 0.3778], ["C", 0.8333, 0.0, 0.3778], ["C", 0.6667, 0.1667, 0.3778], ["C", 0.8333, 0.5, 0.3778], ["C", 0.0, 0.8333, 0.3778], ["C", 0.0, 0.3333, 0.3778], ["H", 0.1667, 0.6667, 0.3536], ["H", 0.3333, 0.0, 0.3536], ["H", 0.1667, 0.1667, 0.3536], ["H", 0.3333, 0.5, 0.3536], ["H", 0.5, 0.8333, 0.3536], ["H", 0.5, 0.3333, 0.3536], ["H", 0.6667, 0.6667, 0.3536], ["H", 0.8333, 0.0, 0.3536], ["H", 0.6667, 0.1667, 0.3536], ["H", 0.8333, 0.5, 0.3536], ["H", 0.0, 0.8333, 0.3536], ["H", 0.0, 0.3333, 0.3536], ["Si", 0.9965, 0.4924, 0.0016], ["Si", 0.1625, 0.8261, 0.9986], ["Si", 0.9937, 0.9973, 0.9978], ["Si", 0.1645, 0.3309, 0.001], ["Si", 0.3287, 0.662, 1.0], ["Si", 0.3251, 0.1566, 0.9996], ["Si", 0.4978, 0.4987, 0.9992], ["Si", 0.664, 0.83, 0.9992], ["Si", 0.4951, 0.9931, 0.9996], ["Si", 0.6662, 0.3245, 0.0013], ["Si", 0.8266, 0.6608, 0.0009], ["Si", 0.8308, 0.1623, 0.0005], ["C", 0.1636, 0.6622, 0.0142], ["C", 0.329, 0.9929, 0.0137], ["C", 0.1623, 0.1625, 0.0138], ["C", 0.3314, 0.4976, 0.0141], ["C", 0.4966, 0.8283, 0.0134], ["C", 0.4969, 0.3284, 0.0129], ["C", 0.6631, 0.6638, 0.0142], ["C", 0.8294, 0.995, 0.0141], ["C", 0.6622, 0.1584, 0.0149], ["C", 0.83, 0.4955, 0.0146], ["C", 0.9966, 0.8298, 0.0127], ["C", 0.998, 0.3286, 0.0151], ["Si", 0.1664, 0.6663, 0.0569], ["Si", 0.3324, 0.9984, 0.0566], ["Si", 0.1654, 0.1656, 0.0566], ["Si", 0.3331, 0.4998, 0.0569], ["Si", 0.4996, 0.8326, 0.0566], ["Si", 0.4992, 0.3324, 0.0564], ["Si", 0.666, 0.6663, 0.0569], ["Si", 0.8328, 0.9989, 0.0566], ["Si", 0.6656, 0.1646, 0.0572], ["Si", 0.8327, 0.4994, 0.0572], ["Si", 0.9996, 0.8332, 0.0562], ["Si", 0.9998, 0.3323, 0.0574], ["C", 0.1667, 0.5, 0.0711], ["C", 0.3333, 0.8333, 0.0711], ["C", 0.1667, 1.0, 0.0711], ["C", 0.3333, 0.3333, 0.0711], ["C", 0.5, 0.6667, 0.0711], ["C", 0.5, 0.1667, 0.0711], ["C", 0.6667, 0.5, 0.0711], ["C", 0.8333, 0.8333, 0.0711], ["C", 0.6667, 1.0, 0.0711], ["C", 0.8333, 0.3333, 0.0711], ["C", 0.0, 0.6667, 0.0711], ["C", 0.0, 0.1667, 0.0711], ["Si", 0.1667, 0.5, 0.1139], ["Si", 0.3333, 0.8333, 0.1139], ["Si", 0.1667, 1.0, 0.1139], ["Si", 0.3333, 0.3333, 0.1139], ["Si", 0.5, 0.6667, 0.1139], ["Si", 0.5, 0.1667, 0.1139], ["Si", 0.6667, 0.5, 0.1139], ["Si", 0.8333, 0.8333, 0.1139], ["Si", 0.6667, 1.0, 0.1139], ["Si", 0.8333, 0.3333, 0.1139], ["Si", 0.0, 0.6667, 0.1139], ["Si", 0.0, 0.1667, 0.1139], ["C", 0.1667, 0.6667, 0.1282], ["C", 0.3333, 0.0, 0.1282], ["C", 0.1667, 0.1667, 0.1282], ["C", 0.3333, 0.5, 0.1282], ["C", 0.5, 0.8333, 0.1282], ["C", 0.5, 0.3333, 0.1282], ["C", 0.6667, 0.6667, 0.1282], ["C", 0.8333, 0.0, 0.1282], ["C", 0.6667, 0.1667, 0.1282], ["C", 0.8333, 0.5, 0.1282], ["C", 0.0, 0.8333, 0.1282], ["C", 0.0, 0.3333, 0.1282], ["Si", 0.1667, 0.6667, 0.1709], ["Si", 0.3333, 0.0, 0.1709], ["Si", 0.1667, 0.1667, 0.1709], ["Si", 0.3333, 0.5, 0.1709], ["Si", 0.5, 0.8333, 0.1709], ["Si", 0.5, 0.3333, 0.1709], ["Si", 0.6667, 0.6667, 0.1709], ["Si", 0.8333, 0.0, 0.1709], ["Si", 0.6667, 0.1667, 0.1709], ["Si", 0.8333, 0.5, 0.1709], ["Si", 0.0, 0.8333, 0.1709], ["Si", 0.0, 0.3333, 0.1709], ["C", 1.0, 0.5, 0.185], ["C", 0.1667, 0.8333, 0.185], ["C", 0.0, 0.0, 0.185], ["C", 0.1667, 0.3333, 0.185], ["C", 0.3333, 0.6667, 0.185], ["C", 0.3333, 0.1667, 0.185], ["C", 0.5, 0.5, 0.185], ["C", 0.6667, 0.8333, 0.185], ["C", 0.5, 1.0, 0.185], ["C", 0.6667, 0.3333, 0.185], ["C", 0.8333, 0.6667, 0.185], ["C", 0.8333, 0.1667, 0.185], ["Si", 1.0, 0.5, 0.2278], ["Si", 0.1667, 0.8333, 0.2278], ["Si", 0.0, 0.0, 0.2278], ["Si", 0.1667, 0.3333, 0.2278], ["Si", 0.3333, 0.6667, 0.2278], ["Si", 0.3333, 0.1667, 0.2278], ["Si", 0.5, 0.5, 0.2278], ["Si", 0.6667, 0.8333, 0.2278], ["Si", 0.5, 1.0, 0.2278], ["Si", 0.6667, 0.3333, 0.2278], ["Si", 0.8333, 0.6667, 0.2278], ["Si", 0.8333, 0.1667, 0.2278], ["C", 0.1667, 0.6667, 0.2421], ["C", 0.3333, 0.0, 0.2421], ["C", 0.1667, 0.1667, 0.2421], ["C", 0.3333, 0.5, 0.2421], ["C", 0.5, 0.8333, 0.2421], ["C", 0.5, 0.3333, 0.2421], ["C", 0.6667, 0.6667, 0.2421], ["C", 0.8333, 0.0, 0.2421], ["C", 0.6667, 0.1667, 0.2421], ["C", 0.8333, 0.5, 0.2421], ["C", 0.0, 0.8333, 0.2421], ["C", 0.0, 0.3333, 0.2421], ["H", 0.1667, 0.6667, 0.2663], ["H", 0.3333, 0.0, 0.2663], ["H", 0.1667, 0.1667, 0.2663], ["H", 0.3333, 0.5, 0.2663], ["H", 0.5, 0.8333, 0.2663], ["H", 0.5, 0.3333, 0.2663], ["H", 0.6667, 0.6667, 0.2663], ["H", 0.8333, 0.0, 0.2663], ["H", 0.6667, 0.1667, 0.2663], ["H", 0.8333, 0.5, 0.2663], ["H", 0.0, 0.8333, 0.2663], ["H", 0.0, 0.3333, 0.2663], ["O", 0.9917, 0.4888, 0.9647], ["Zr", 0.3417, 0.8052, 0.6828], ["O", 0.8157, 0.652, 0.963], ["N", 0.8947, 0.8447, 0.8469], ["O", 0.294, 0.8095, 0.7732], ["O", 0.3047, 0.3061, 0.7897], ["O", 0.3235, 0.6572, 0.9621], ["Zr", 0.8755, 0.4878, 0.82], ["Zr", 0.6867, 0.6736, 0.8531], ["O", 0.6738, 0.3484, 0.6589], ["Zr", 0.5264, 0.8663, 0.8649], ["Zr", 0.6482, 0.8138, 0.7467], ["Zr", 0.1639, 0.5221, 0.8726], ["O", 0.3289, 0.1603, 0.8407], ["O", 0.9449, 0.7903, 0.9142], ["N", 0.4504, 0.9399, 0.8253], ["O", 0.1219, 0.9792, 0.7809], ["O", 0.192, 0.5287, 0.7882], ["O", 0.8258, 0.5333, 0.7107], ["O", 0.8266, 0.6713, 0.6577], ["O", 0.6264, 0.2639, 0.9103], ["Zr", 0.6994, 0.0062, 0.6851], ["O", 0.0066, 0.8795, 0.7151], ["Zr", 0.4583, 0.9778, 0.7504], ["N", 0.4958, 0.4992, 0.96], ["O", 0.7005, 0.8355, 0.888], ["N", 0.7421, 0.5839, 0.8077], ["Zr", 0.983, 0.6334, 0.9391], ["Zr", 0.0133, 0.7353, 0.6861], ["O", 0.5138, 0.9541, 0.9049], ["Zr", 0.6468, 0.5418, 0.6873], ["N", 0.074, 0.0868, 0.8974], ["O", 0.6552, 0.3019, 0.837], ["N", 0.8337, 0.1651, 0.9623], ["N", 0.7773, 0.3307, 0.7818], ["O", 0.9829, 0.4068, 0.7297], ["N", 0.1062, 0.789, 0.8287], ["Zr", 0.997, 0.1833, 0.9343], ["Zr", 0.762, 0.4962, 0.7568], ["Zr", 0.1391, 0.3232, 0.8065], ["Zr", 0.0437, 0.7744, 0.8724], ["N", 0.1867, 0.8409, 0.6595], ["N", 0.8378, 0.1893, 0.6606], ["O", 0.0108, 0.4287, 0.8396], ["N", 0.1886, 0.1959, 0.725], ["N", 0.9917, 0.0063, 0.9586], ["O", 0.3743, 0.6621, 0.9053], ["O", 0.6549, 0.6663, 0.7207], ["Zr", 0.8754, 0.3722, 0.6857], ["O", 0.6913, 0.1885, 0.7144], ["O", 0.2359, 0.9151, 0.8991], ["Zr", 0.2801, 0.9881, 0.8129], ["O", 0.666, 0.3059, 0.9643], ["O", 0.1567, 0.3711, 0.904], ["O", 0.4962, 0.7085, 0.7757], ["Zr", 0.37, 0.7169, 0.8071], ["O", 0.666, 0.5821, 0.9003], ["Zr", 0.9337, 0.7951, 0.8022], ["Zr", 0.7456, 0.7524, 0.9294], ["O", 0.6755, 0.8504, 0.6572], ["O", 0.8359, 0.5557, 0.8639], ["O", 0.9886, 0.1942, 0.7743], ["O", 0.3406, 0.6651, 0.6557], ["Zr", 0.6377, 0.1212, 0.813], ["N", 0.9982, 0.531, 0.6593], ["O", 0.3109, 0.7029, 0.8525], ["Zr", 0.3757, 0.2417, 0.7467], ["O", 0.8264, 0.0252, 0.7249], ["N", 0.3163, 0.1431, 0.9607], ["N", 0.5091, 0.0029, 0.6608], ["N", 0.3421, 0.1742, 0.6585], ["O", 0.4913, 0.9828, 0.9617], ["Zr", 0.6709, 0.1235, 0.9332], ["O", 0.8305, 0.1282, 0.9039], ["O", 0.0045, 0.0046, 0.657], ["N", 0.1583, 0.8134, 0.9586], ["Zr", 0.4933, 0.3145, 0.9434], ["N", 0.4056, 0.333, 0.904], ["Zr", 0.4991, 0.1748, 0.6836], ["O", 0.6542, 0.0285, 0.7721], ["Zr", 0.894, 0.0277, 0.8672], ["O", 0.168, 0.7154, 0.714], ["O", 0.5071, 0.5098, 0.6559], ["O", 0.0457, 0.1657, 0.8387], ["Zr", 0.5091, 0.3529, 0.809], ["O", 0.5515, 0.732, 0.835], ["Zr", 0.0132, 0.017, 0.7456], ["Zr", 0.1512, 0.9975, 0.9319], ["O", 0.7194, 0.0447, 0.8457], ["O", 0.3772, 0.0649, 0.7214], ["Zr", 0.8369, 0.2143, 0.751], ["O", 0.6639, 0.8223, 0.9619], ["N", 0.5125, 0.8703, 0.7177], ["O", 0.8319, 0.8629, 0.7716], ["O", 0.5213, 0.35, 0.7109], ["Zr", 0.1177, 0.6066, 0.7538], ["Zr", 0.1677, 0.1716, 0.6784], ["Zr", 0.3323, 0.4957, 0.9339], ["O", 0.1674, 0.3411, 0.9631], ["Zr", 0.2475, 0.2539, 0.8713], ["O", 0.17, 0.3338, 0.6569], ["Zr", 0.625, 0.3904, 0.8785], ["Zr", 0.3258, 0.8111, 0.9272], ["N", 0.4533, 0.1413, 0.783], ["O", 0.5193, 0.4517, 0.8486], ["N", 0.0917, 0.6319, 0.9015], ["O", 0.2607, 0.4238, 0.8456], ["O", 0.5513, 0.4279, 0.766], ["N", 0.9658, 0.6262, 0.7758]]}, "definitions": "The barrier for holes is the channel's valence edge less the insulator's, and that for electrons is the insulator's conduction edge less the channel's. By our own rule, the glass's valence edge passes over one filled level for every 20 anions, which in oxides usually puts it 0.2 to 0.7 eV under the highest, and with nitrogen can put it further. Its conduction edge passes over up to as many empty levels that are spread over fewer than ten atoms.", "run_times": ["r²SCAN and HSE06 on the channel's crystal (8 atoms): 8 s on 16 vCPUs (Intel Xeon).", "melt, quench and vibrations of the glass with PET-MAD, 6 runs (104 atoms): 971 to 1,063 s each on 4 vCPUs (Intel Xeon).", "r²SCAN relaxation of the glass in the DFT code, 6 runs (104 atoms): 170 to 737 s each on 16 vCPUs (AMD EPYC, Intel Xeon).", "levels of the glass in the DFT code, once with HSE06 and twice with dielectric-dependent PBE0, 6 runs (104 atoms): 196 to 288 s each on 16 vCPUs (AMD EPYC).", "melt and quench of the insulator on the channel with PET-MAD, 10 runs (277 atoms): 1,264 to 1,665 s each on 16 vCPUs (AMD EPYC).", "r²SCAN relaxation of the stack in the DFT code, 10 runs (373 atoms): 171 to 679 s each on 16 vCPUs (AMD EPYC, Intel Xeon)."]}